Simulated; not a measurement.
{"formula": "TiGeVO6", "space_group": "P4_2nm", "property": "surface energy and band edges", "of": {"face": "(1 1 0)", "termination": "3 O, with Ti2Ge2V2O6 at 1.25 Å beneath it as cut"}, "method": {"name": "r²SCAN+U (U = 1.4 eV on Ti and 1 eV on V) on a slab", "program": "dft", "known_error": "Magnets with a gap are untested, and on ten faces of other crystals ionisation energies were on average 0.8 eV too low in r²SCAN and 0.4 eV off in HSE06, and up to 1.7 and 1.1 too low. No slab in those tests had a U."}, "notes": ["The slab was started in the crystal's magnetic order, and no other was tried at the face.", "The band edges are the crystal's own, and leave out the face's states in the gap.", "The moments are sizes, for each element's outermost atoms, however deep those lie. Each is within a sphere whose radius is about 0.4 of its atom's shortest bond, so a change in that bond at the face changes the value by that alone.", "The cut breaks 3.6 Ge–O (1.89 Å), 3.6 Ti–O (1.96 Å) and 3.6 V–O (1.91 Å) bonds per nm², for the two new faces together.", "The slab is bare and stoichiometric. A learned potential (PET-OMat) chose its cut and starting positions, from which r²SCAN+U relaxed it, with its middle held. A reconstruction may have been missed.", "The remaining notes are on the crystal's structure and ground state.", "r²SCAN+U can choose the wrong magnetic order, or give one to a crystal that really has none.", "A U can give moments to a compound with one d electron that really has none, as it does the metal SrVO₃, and VO₂, whose ions really pair."], "caution": "Some of these results are doubtful; see the notes after them.", "structure": {"cell": {"a": 4.486, "c": 8.824}, "sites": [["Ti", "2a", 0, 0, 0], ["Ge", "2a", 0, 0, 0.3387], ["V", "2a", 0, 0, 0.6708], ["O", "4c", 0.1911, 0.1911, 0.5029], ["O", "4c", 0.1986, 0.1986, 0.1783], ["O", "4c", 0.2018, 0.2018, 0.8404]], "relaxed_in": "r²SCAN+U (U = 1.4 eV on Ti and 1 eV on V)", "starting_structure": "a calculated one from the Alexandria database", "slab": {"atoms": 108, "thickness_A": 19.0, "surface_cell": {"a": 6.34, "b": 8.82, "gamma": 90.0}}}, "values": {"surface_energy_J_per_m2": 0.81, "ionisation_energy_eV": 6.96, "electron_affinity_eV": 5.35, "gap_at_face_eV": 0.68, "filled_surface_states_above_valence_top_eV": 0.75, "empty_surface_states_below_conduction_bottom_eV": 0.18, "tensile_surface_stress_averaged_over_directions_N_per_m": 1.4, "outer_atoms_move_out_from_slab_middle_A": {"O": {"least": -0.07, "greatest": 0.06}}, "moment_within_spheres_of_topmost_atoms_μB": {"V": {"least": 0, "greatest": 1.42}}, "their_moment_within_spheres_in_the_crystal_μB": {"V": 0.81}}, "ground_state": {"method": "r²SCAN+U", "program": "dft", "energy_above_hull_meV_per_atom": 16, "magnetic_order": "antiferromagnetic"}, "notes_on_the_results": {"notes": ["Those differ slightly, which adds to the error of any difference between the runs, and can by itself fail a check.", "A calculation of the band edges in HSE06 failed.", "The surface stress isn't converged with thickness: a thinner slab gives 2.1 N/m.", "In the slab's middle, the orbitals that have a U started from the crystal's own filling. Near its faces they went on from a thinner slab's, which had started from that too. The free atoms were slightly shaken. Some or all of the outer V ions ended in another filling than the crystal's. The outer ions' other fillings weren't searched, and one may lie lower."]}, "run_times": {"this_property": ["The learned potential PET-OMat, first guess at the structure, which DFT may not use (18 atoms): 5 s on 4 vCPUs (AMD EPYC).", "The learned potential PET-OMat, screening and relaxations of candidate slabs, 6 runs: from 9 s (at most 96 atoms) to 4.6 min (at most 96 atoms, 10 faces) on 16 vCPUs, summing to 12 min.", "r²SCAN+U relaxation in a fixed cell, 12 runs (spin-polarised): from 32 s (18 atoms, 72 k-points, 6 steps) to 18 min (162 atoms, 9 k-points, cell with vacuum, 7 steps) on 16 vCPUs (Intel Xeon), summing to 60 min.", "r²SCAN+U single point, 4 runs (18 atoms, spin-polarised): from 31 s (72 k-points) to 91 s (105 k-points) on 4 vCPUs (Intel Xeon), summing to 4.0 min.", "r²SCAN+U single point, 15 runs (spin-polarised): from 31 s (18 atoms, 220 k-points) to 2.2 h (90 atoms, 78 k-points, cell with vacuum) on 16 vCPUs (Intel Xeon), summing to 3.3 h.", "r²SCAN+U single point with band energies, 3 runs (spin-polarised, cell with vacuum): from 9.8 min (108 atoms, 20 k-points, bands at 20 k-points) to 17 min (90 atoms, 28 k-points, bands at 35 k-points) on 16 vCPUs, summing to 37 min.", "r²SCAN+U single point with band energies (18 atoms, 75 k-points, bands at 1 k-point, spin-polarised): 45 s on 4 vCPUs (Intel Xeon).", "HSE06 single point with band energies (18 atoms, 75 k-points, bands at 3 k-points, spin-polarised): 57 s on 16 vCPUs (Intel Xeon).", "HSE06 single point, unfinished (72 atoms, 6 k-points, spin-polarised, cell with vacuum): 20 h on 16 vCPUs (Intel Xeon).", "HSE06 single point, unfinished (108 atoms, 4 k-points, spin-polarised, cell with vacuum): 10 h on 32 vCPUs (Intel Xeon).", "HSE06 single point (54 atoms, 8 k-points, spin-polarised, cell with vacuum): 2.6 h on 16 vCPUs (Intel Xeon).", "r²SCAN+U single point (90 atoms, 15 k-points, spin-polarised, cell with vacuum): 73 min on 16 vCPUs (Intel Xeon).", "Together these used 784 vCPU-hours.", "These runs were for 4 cuts of its faces together."]}}